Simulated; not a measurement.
{"formula": "K3ErV2O8", "space_group": "P-3m1", "property": "shifts of the vibrations at Γ with pressure", "method": {"name": "harmonic modes at Γ, from force constants by perturbation theory in r²SCAN, in cells with 2% less and more volume, with the shape and atoms relaxed", "program": "Our DFT code, with our own scripts for the modes and their slopes", "known_error": "In our tests on 14 insulators without moments, half of 62 measured slopes, all under 10 cm⁻¹ per GPa, were met within 0.4, and nine in ten within 1.1."}, "notes": ["A Grüneisen parameter is −d ln ν/d ln V, and a slope is that times the frequency over the bulk modulus, both at zero pressure and 0 K.", "Under 50 cm⁻¹ neither a Grüneisen parameter nor a slope counts as a value, since a small error in the forces can change them much.", "In our tests, two codes' Grüneisen parameters differed by up to 0.15 for lines above 170 cm⁻¹, and mostly by up to 0.4 for those from 90 to 150, and none under 90 was compared. For a line near 90 cm⁻¹ that pressure softens fast, they were −5.9 and −4.4.", "Polar modes are taken at their transverse frequencies.", "Our tests of these vibrations against measurement had no crystal with a partly filled 4f shell in the core.", "The remaining notes are on the crystal's structure and ground state.", "Er is calculated as trivalent, with its 4f electrons held in the core, so their moment and levels are left out. Its PAW file is pslibrary's, regenerated with an added f projector that was set by agreement with VASP.", "The gap in r²SCAN is usually too narrow, but the 4f levels that are left out, above all Pr's and Tb's, can really lie inside a wide gap, and make the real one narrower still."], "caution": "Some of these results are doubtful; see the notes after them.", "values": {"highest_mode_slope_cm-1_per_GPa": 5.5, "highest_mode_gruneisen_parameter": 0.29, "least_gruneisen_parameter_of_modes_from_50_cm-1": -0.7, "modes": [{"frequency_cm-1": 32, "symmetry": "Eu", "allowed_in": "infrared", "gruneisen_parameter": null, "slope_cm-1_per_GPa": null, "kinetic_energy_and_motion": "K 74%, O 21%"}, {"frequency_cm-1": 40, "symmetry": "Eg", "allowed_in": "Raman", "gruneisen_parameter": null, "slope_cm-1_per_GPa": null, "kinetic_energy_and_motion": "O 82%; turns VO₄ groups"}, {"frequency_cm-1": 86, "symmetry": "A2g", "allowed_in": "neither Raman nor infrared", "gruneisen_parameter": -0.5, "slope_cm-1_per_GPa": -0.8, "kinetic_energy_and_motion": "O 100%; turns VO₄ groups"}, {"frequency_cm-1": 104, "symmetry": "Eu", "allowed_in": "infrared", "gruneisen_parameter": 1.1, "slope_cm-1_per_GPa": 2.3, "kinetic_energy_and_motion": "O 82%, K 17%; turns VO₄ groups"}, {"frequency_cm-1": 119, "symmetry": "A2u", "allowed_in": "infrared", "gruneisen_parameter": 4.5, "slope_cm-1_per_GPa": 10.7, "kinetic_energy_and_motion": "K 89%"}, {"frequency_cm-1": 128, "symmetry": "Eg", "allowed_in": "Raman", "gruneisen_parameter": 1.4, "slope_cm-1_per_GPa": 3.6, "kinetic_energy_and_motion": "K 85%"}, {"frequency_cm-1": 129, "symmetry": "A1u", "allowed_in": "neither Raman nor infrared", "gruneisen_parameter": -0.7, "slope_cm-1_per_GPa": -1.8, "kinetic_energy_and_motion": "O 100%; turns VO₄ groups"}, {"frequency_cm-1": 129, "symmetry": "A1g", "allowed_in": "Raman", "gruneisen_parameter": 2.3, "slope_cm-1_per_GPa": 5.9, "kinetic_energy_and_motion": "K 81%"}, {"frequency_cm-1": 134, "symmetry": "Eu", "allowed_in": "infrared", "gruneisen_parameter": 1.8, "slope_cm-1_per_GPa": 4.8, "kinetic_energy_and_motion": "K 83%"}, {"frequency_cm-1": 148, "symmetry": "A2u", "allowed_in": "infrared", "gruneisen_parameter": 2.8, "slope_cm-1_per_GPa": 8.3, "kinetic_energy_and_motion": "K 68%, Er 29%"}, {"frequency_cm-1": 166, "symmetry": "Eg", "allowed_in": "Raman", "gruneisen_parameter": 0.9, "slope_cm-1_per_GPa": 3.1, "kinetic_energy_and_motion": "O 69%, V 24%; shifts VO₄ groups"}, {"frequency_cm-1": 173, "symmetry": "Eu", "allowed_in": "infrared", "gruneisen_parameter": 0.74, "slope_cm-1_per_GPa": 2.6, "kinetic_energy_and_motion": "Er 59%, O 31%"}, {"frequency_cm-1": 219, "symmetry": "A1g", "allowed_in": "Raman", "gruneisen_parameter": 2.05, "slope_cm-1_per_GPa": 9.0, "kinetic_energy_and_motion": "O 43%, V 40%, K 16%; shifts VO₄ groups"}, {"frequency_cm-1": 224, "symmetry": "A2u", "allowed_in": "infrared", "gruneisen_parameter": 1.83, "slope_cm-1_per_GPa": 8.2, "kinetic_energy_and_motion": "Er 36%, O 24%, V 21%"}, {"frequency_cm-1": 311, "symmetry": "Eu", "allowed_in": "infrared", "gruneisen_parameter": 0.25, "slope_cm-1_per_GPa": 1.6, "kinetic_energy_and_motion": "O 99%; bends VO₄ groups"}, {"frequency_cm-1": 338, "symmetry": "Eg", "allowed_in": "Raman", "gruneisen_parameter": 0.16, "slope_cm-1_per_GPa": 1.1, "kinetic_energy_and_motion": "O 100%; bends VO₄ groups"}, {"frequency_cm-1": 369, "symmetry": "A2u", "allowed_in": "infrared", "gruneisen_parameter": 0.21, "slope_cm-1_per_GPa": 1.6, "kinetic_energy_and_motion": "O 75%, V 23%; bends VO₄ groups"}, {"frequency_cm-1": 380, "symmetry": "A1g", "allowed_in": "Raman", "gruneisen_parameter": 0.45, "slope_cm-1_per_GPa": 3.4, "kinetic_energy_and_motion": "O 82%; bends VO₄ groups"}, {"frequency_cm-1": 380, "symmetry": "Eu", "allowed_in": "infrared", "gruneisen_parameter": 0.0, "slope_cm-1_per_GPa": 0.0, "kinetic_energy_and_motion": "O 67%, V 31%; bends VO₄ groups"}, {"frequency_cm-1": 391, "symmetry": "Eg", "allowed_in": "Raman", "gruneisen_parameter": 0.13, "slope_cm-1_per_GPa": 1.0, "kinetic_energy_and_motion": "O 66%, V 33%; bends VO₄ groups"}, {"frequency_cm-1": 761, "symmetry": "Eu", "allowed_in": "infrared", "gruneisen_parameter": 0.43, "slope_cm-1_per_GPa": 6.5, "kinetic_energy_and_motion": "O 66%, V 34%; stretches V–O antisymmetrically"}, {"frequency_cm-1": 770, "symmetry": "Eg", "allowed_in": "Raman", "gruneisen_parameter": 0.5, "slope_cm-1_per_GPa": 7.7, "kinetic_energy_and_motion": "O 69%, V 31%; stretches V–O antisymmetrically"}, {"frequency_cm-1": 841, "symmetry": "A2u", "allowed_in": "infrared", "gruneisen_parameter": 0.46, "slope_cm-1_per_GPa": 7.7, "kinetic_energy_and_motion": "O 86%; stretches V–O"}, {"frequency_cm-1": 911, "symmetry": "A1g", "allowed_in": "Raman", "gruneisen_parameter": 0.45, "slope_cm-1_per_GPa": 8.2, "kinetic_energy_and_motion": "O 98%; stretches V–O symmetrically"}, {"frequency_cm-1": 952, "symmetry": "A2u", "allowed_in": "infrared", "gruneisen_parameter": 0.38, "slope_cm-1_per_GPa": 7.1, "kinetic_energy_and_motion": "O 82%, V 18%; stretches V–O"}, {"frequency_cm-1": 967, "symmetry": "A1g", "allowed_in": "Raman", "gruneisen_parameter": 0.29, "slope_cm-1_per_GPa": 5.5, "kinetic_energy_and_motion": "O 70%, V 30%; stretches V–O antisymmetrically"}], "bulk_modulus_GPa": 50, "percent_change_of_axes_for_1_percent_of_volume": {"a": 0.27, "c": 0.47}}, "structure": {"cell": {"a": 5.888, "c": 7.501}, "sites": [["K", "1a", 0, 0, 0], ["K", "2d", "1/3", "2/3", 0.3181], ["Er", "1b", 0, 0, 0.5], ["V", "2d", "1/3", "2/3", 0.759], ["O", "2d", "1/3", "2/3", 0.9782], ["O", "6i", 0.1743, 0.8257, 0.6769]], "relaxed_in": "r²SCAN", "starting_structure": "a calculated one from the Open Quantum Materials Database"}, "ground_state": {"method": "r²SCAN", "program": "our DFT code", "energy_above_hull_meV_per_atom": 0, "magnetic_order_without_4f_moments": "none"}, "notes_on_the_results": {"notes": ["Its harmonic spectrum, by frozen waves, has a mode of 49i cm⁻¹ at A, so the crystal may distort at 0 K, and all of this is for the undistorted structure."]}, "run_times": {"this_property": ["Our DFT code, r²SCAN relaxation in a fixed cell, 7 runs (14 atoms, 240 k-points): from 9 s (2 steps) to 21 s (5 steps) on 16 vCPUs (AMD EPYC), summing to 93 s.", "Our DFT code, r²SCAN DFPT Γ-point phonons with their ground state, 3 runs (14 atoms, 48 k-points): 3.2 to 4.5 min each on 16 vCPUs (Intel Xeon), summing to 12 min.", "Together these used 3.5 vCPU-hours."]}}